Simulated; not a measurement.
{"formula": "Sr3Rh2Sb3", "space_group": "Cmcm", "property": "Mössbauer parameters", "of": {"nucleus": "121Sb"}, "method": {"name": "r²SCAN+rVV10", "program": "dft", "known_error": "In our tests its isomer shifts missed 16 measured ones by 0.5 mm/s on average, and its quadrupole couplings missed 83 measured ones of various elements, three of them Sb's, by 10% in the median."}, "notes": ["The parameters are for atoms at rest. Velocities are for the γ ray of 37.13 keV. The coupling is eQVzz, for the ground level's tabulated quadrupole moment Q of −543 mb (Stone, IAEA, INDC(NDS)-0833, 2021). A site's number counts its element's sites in the structure's order.", "The isomer shift is against InSb, from the density at the nucleus by a straight line that is fitted to the measured shifts of 16 sites. In our tests that line put InSb itself at +0.47 mm/s, and not at zero. How well it ranks similar crystals hasn't been tested.", "Spin–orbit coupling is left out, which can move the gradients at and beside Sb. In our tests it moved some heavy elements' by next to nothing, and Bi's in Bi₂Se₃ by over half.", "Where the asymmetry is near 1, the signs and Vzz's axis say little."], "caution": "Some of these results are doubtful; see the notes after them.", "structure": {"cell": {"a": 4.63, "b": 11.631, "c": 15.623}, "sites": [["Sr", "4c", 0, 0.1382, 0.25], ["Sr", "8f", 0, 0.4241, 0.1091], ["Rh", "8f", 0, 0.2886, 0.5987], ["Sb", "4c", 0, 0.8351, 0.25], ["Sb", "8f", 0, 0.1423, 0.0369]], "relaxed_in": "r²SCAN+rVV10", "starting_structure": "a calculated one from the Alexandria database"}, "values": {"sites": {"Sb1": {"isomer_shift_mm_per_s": 1.52, "quadrupole_coupling_mm_per_s": 4.36, "Vzz_1e21_V_per_m2": 9.94, "asymmetry": 0.97}, "Sb2": {"isomer_shift_mm_per_s": 0.82, "quadrupole_coupling_mm_per_s": -9.63, "Vzz_1e21_V_per_m2": 22.0, "asymmetry": 0.12, "Vzz_axis": "at 74° to its shortest bond (to Rh)"}}, "mean_isomer_shift_mm_per_s": 1.05}, "ground_state": {"method": "r²SCAN+rVV10", "program": "dft", "energy_above_hull_meV_per_atom": 50, "magnetic_order": "none"}, "notes_on_the_results": {"notes": ["At Sb1 the asymmetry is so near 1 that the quadrupole coupling and Vzz have no sign.", "By Löwdin's projections, Sb1's valence shell holds 1.43 s and 3.77 p electrons, of which the p orbital along the axis of Vzz holds 1.32 electrons, and the two across it 1.23 each on average; Sb2's valence shell holds 1.49 s and 3.44 p electrons, of which the p orbital along the axis of Vzz holds 1.03 electrons, and the two across it 1.20 each on average. These counts move charge from anions to cations, so they compare only between sites with like neighbours, and to about 0.03 electron. In our tests an imbalance of under 0.2 electron followed the gradient poorly. In a few test crystals an s electron was worth about −19 mm/s of shift, and a p electron +1."]}, "run_times": {"this_property": ["r²SCAN+rVV10 single point with electric field gradients, 2 runs (16 atoms): 22 s (288 k-points) and 31 s (480 k-points) on 16 vCPUs (AMD EPYC).", "r²SCAN+rVV10 single point (16 atoms, 288 k-points): 25 s on 16 vCPUs (AMD EPYC).", "Together these used 21 vCPU-minutes."]}}